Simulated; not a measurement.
{"formula": "La2CuSi3", "space_group": "Fmmm", "property": "electric field gradients and quadrupole couplings", "method": {"name": "r²SCAN", "program": "dft", "known_error": "In our tests on 74 crystals, 83 quadrupole couplings of various elements lay typically 10% from the measured ones, and within 25% four times in five, though small ones can be far off."}, "notes": ["The gradients are for atoms at rest. Vzz is the tensor's principal value of largest size. A coupling is the size of eQVzz/h, for the isotope's tabulated quadrupole moment Q (Stone, IAEA, INDC(NDS)-0833, 2021). A site's number counts its element's sites in the structure's order."], "caution": "Some of these results are doubtful; see the notes after them.", "structure": {"cell": {"a": 8.163, "b": 8.934, "c": 14.116}, "sites": [["La", "8f", 0.25, 0.25, 0.25], ["La", "8h", 0, 0.2437, 0], ["Cu", "8i", 0, 0, 0.3339], ["Si", "8i", 0, 0, 0.1692], ["Si", "16n", 0.2451, 0, 0.4155]], "relaxed_in": "r²SCAN", "starting_structure": "a calculated one from the Alexandria database"}, "values": {"sites": {"La1": {"Vzz_1e21_V_per_m2": -2.21, "asymmetry": 0.18, "isotope": "139La", "quadrupole_coupling_size_MHz": 11.0, "highest_NQR_line_MHz": 2.35}, "La2": {"Vzz_1e21_V_per_m2": -2.18, "asymmetry": 0.01, "isotope": "139La", "quadrupole_coupling_size_MHz": 10.9, "highest_NQR_line_MHz": 2.33}, "Cu": {"Vzz_1e21_V_per_m2": 1.86, "asymmetry": 0.01, "Vzz_axis": "along b", "isotope": "63Cu", "quadrupole_coupling_size_MHz": 9.9, "highest_NQR_line_MHz": 4.95}, "Si1": {"Vzz_1e21_V_per_m2": 2.72, "asymmetry": 0.47}, "Si2": {"Vzz_1e21_V_per_m2": 2.57, "asymmetry": 0.35}}}, "ground_state": {"method": "r²SCAN", "program": "dft", "energy_above_hull_meV_per_atom": 0, "magnetic_order": "none"}, "notes_on_the_results": {"notes": ["By Löwdin's projections, Cu's d orbitals hold 9.68 electrons, and dxy + dx²−y² − (dxz + dyz)/2 − dz² is −0.07, with z along the axis of Vzz. These counts move charge from anions to cations, so they compare only between sites with like neighbours, and to about 0.03 electron. A positive imbalance makes Vzz more positive, but uneven p orbitals, which aren't counted, often outweigh it.", "At La1, La2, Si1 and Si2, a coarser mesh of k-points may change the gradient by up to a quarter, or by 0.04 × 10²¹ V/m² where it is small."]}, "run_times": {"this_property": ["r²SCAN single point with electric field gradients, 2 runs (12 atoms): 11 s (360 k-points) and 17 s (768 k-points) on 16 vCPUs (AMD EPYC).", "r²SCAN single point (12 atoms, 360 k-points): 12 s on 16 vCPUs (AMD EPYC).", "Together these used 11 vCPU-minutes."]}}